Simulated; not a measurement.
{"formula": "Na3PdAs3", "space_group": "C2/m", "property": "optical response and colour of a metal", "method": {"name": "r²SCAN", "program": "dft", "known_error": "In our tests on 21 metals, its reflectance near 633 nm missed the measured one by 4 percentage points in the median, but by 19 to 28 in copper, TiN and AuAl₂, and in an earlier test by 38 in VN."}, "notes": ["The spectrum is that of independent particles, without local fields or spin–orbit coupling. The free electrons' damping isn't calculated, but taken as 0.1 eV. The transitions between bands are smeared by 0.1 eV, and their lifetimes, which would smooth peaks and dips, are left out.", "A reflectance is a flat surface's at normal incidence, and the colour is that of its mirror reflection in daylight. They and ε are means over polarisations. The film is free-standing and has that mean ε, and the sunlight is AM1.5G. The sphere is far smaller than the wavelength, and a value for a range is a mean over photon energy. The dip is the lowest clear local minimum from 390 to 750 nm, and its place is only rough.", "The lowest plasmon is taken as the first energy at which ε₁ rises through zero with an ε₂ under 2, or under 5 if that zero is sharp. The strongest peak of energy loss can lie far higher. Over 8 eV ε₁ often grazes zero, so the plasmon can be many eV wide, and another zero could have counted. Its energy hasn't been tested against measurement."], "values": {"unscreened_plasma_energy_of_free_electrons_eV": 2.89, "least_unscreened_plasma_energy_over_polarisations_eV": 2.17, "polarisation_of_plasmon_and_onset": "in the direction in which the crystal conducts best", "lowest_plasmon_eV": 14.53, "interband_onset_eV": null, "reflectance_percent": {"450 nm": 29, "550 nm": 30, "633 nm": 28, "650 nm": 28}, "permittivity_at_633_nm": {"ε1": 5.1, "ε2": 5.4}, "dip_in_reflectance": {"wavelength_nm": 640, "reflectance_percent": 28}, "interband_ε2": {"0.5 eV": 19, "0.75 eV": 18, "1 eV": 10, "1.25 eV": 7.3, "1.5 eV": 5.6, "2 eV": 5.4, "3 eV": 7.0, "5 eV": 6.3}, "colour_CIELAB": {"L*": 61, "a*": -2, "b*": 1, "C*": 2}, "sunlight_absorbed_by_an_opaque_piece_percent": 62, "daylight_through_a_10_nm_film_percent": 50, "width_of_hyperbolic_range_eV": 0.0, "absorption_of_a_small_sphere_in_water_um2_per_um3": {"400 to 700 nm": 17, "700 to 1350 nm": 14}, "mean_interband_ε2_from_800_to_2500_nm": 12}, "structure": {"cell": {"a": 10.569, "b": 4.431, "c": 13.506, "beta": 110.82}, "sites": [["Na", "4i", 0.0225, 0, 0.3722], ["Na", "4i", 0.1016, 0, 0.9189], ["Na", "4i", 0.2441, 0, 0.2279], ["Pd", "4i", 0.2532, 0, 0.5924], ["As", "4i", 0.3756, 0, 0.4602], ["As", "4i", 0.3929, 0, 0.9235], ["As", "4i", 0.4581, 0, 0.7668]], "relaxed_in": "r²SCAN", "starting_structure": "a calculated one from the Alexandria database"}, "ground_state": {"method": "r²SCAN", "program": "dft", "energy_above_hull_meV_per_atom": 43, "magnetic_order": "none"}, "notes_on_the_results": {"notes": ["The free electrons' plasma energy is 2.89 eV (3.7 along b, 2.6 at 48° from a and 2.2 at 27° from c). The plasmon is given for light polarised in the direction in which the crystal conducts best. That polarisation's ε₁ first rises through zero at 1.80 eV, but with an ε₂ of 4.4 that is too damped to count as a plasmon. With such a loss a zero counts only if its width is under a fifth of its energy, and this one's width is 1.58 eV. The lowest zero that is sharp, or has little loss, is the plasmon at 14.53 eV.", "Up to 8 eV, the mean ε₂ of the transitions between bands has local peaks of 8.5 at 3.2 eV and 7.5 at 5.8 eV. For light polarised in the direction in which the crystal conducts best, the ε₂ of the transitions between bands is already over 1 at 0.3 eV, the lowest energy that is looked at, so no onset is given. A clear window, in which it stays under 1 just above the plasmon, is looked for only where the plasmon lies under 5 eV.", "At 633 nm, depending on the polarisation, the reflectance runs from 23 to 32%, a contrast of 9 points.", "Between 0.5 and 5 eV, a small sphere of it in water absorbs with its most prominent peak at 1.44 eV, where its cross-section for each volume is 18 μm² per μm³ and ε is −2.0 + 4.9i for the polarisation that absorbs most. By 5 eV that cross-section has risen further, to 45. The sphere's plasmon needs ε₁ near −3.5 and a small ε₂.", "From 4.37 eV to 6.36 eV, ε₁ is negative for one polarisation and positive for another, and that is the widest of several such stretches. But to count as hyperbolic it has to be larger in size than ε₂ in both, and no such range is 0.05 eV wide. Within that stretch it comes nearest at 5.56 eV, where ε is −1.3 + 6.5i at 10° from c and 3.2 + 7.4i along b."]}, "run_times": {"this_property": ["r²SCAN single point with independent-particle optics (14 atoms, 240 k-points, 120-point k-mesh for the optics, 186 bands, k·p interpolation between the k-points): 44 s on 16 vCPUs (Intel Xeon)."]}}